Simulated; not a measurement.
{"formula": "Hf4CoP", "space_group": "P4/mcc", "property": "surface energy and work function", "of": {"face": "(0 0 1)", "termination": "half a plane of CoP, with 4 Hf at 1.34 Å beneath it as cut"}, "method": {"name": "r²SCAN on a slab", "program": "dft", "known_error": "In our r²SCAN tests, work functions were 0.2 eV too low on average and up to 0.7 (37 faces of 16 crystals), and five elements' mean surface energies within 21% of measurement; compounds' are untested."}, "notes": ["The slab has no spin, so any moment that Co would take up at the face is left out.", "The surface stress is rough: in our test on one face of a metal, it went from 0.8 to 1.9 N/m with the mesh and the thickness.", "The cut leaves half of one plane on each side, and a face that ends in a whole plane can have very different values.", "The slab is bare and stoichiometric. A learned potential (PET-OMat) chose its cut and starting positions, from which r²SCAN relaxed it. A reconstruction may have been missed, and no other thickness was tried.", "The values leave out spin–orbit coupling.", "The remaining notes are on the crystal's structure and ground state.", "r²SCAN puts the magnetic metals Cr, Fe and Co too low in energy beside many of their compounds, so one that has been made can seem unstable, most of all where that element is among its competing phases."], "structure": {"cell": {"a": 6.318, "c": 5.356}, "sites": [["Hf", "8m", 0.1577, 0.3296, 0], ["Co", "2a", 0, 0, 0.25], ["P", "2c", 0.5, 0.5, 0.25]], "relaxed_in": "r²SCAN", "starting_structure": "a calculated one from the Materials Project", "slab": {"atoms": 48, "thickness_A": 10.7, "surface_cell": {"a": 6.32, "b": 12.64, "gamma": 90.0}}}, "values": {"surface_energy_J_per_m2": 2.0, "work_function_eV": 3.98, "tensile_surface_stress_averaged_over_directions_N_per_m": 1.1, "outer_atoms_move_out_from_slab_middle_A": {"Co": -0.21, "P": -0.3}}, "ground_state": {"method": "r²SCAN", "program": "dft", "energy_above_hull_meV_per_atom": 101, "magnetic_order": "none"}, "notes_on_the_results": {"notes": ["The cut breaks 30.1 Hf–Hf (3.09 to 3.44 Å), 10.0 Hf–Co (2.67 Å), 10.0 Hf–P (2.76 Å), 2.5 Co–Co (2.68 Å) and 2.5 P–P (2.68 Å) bonds per nm², for the two new faces together.", "Another cut of this face gives 2.03 J/m², as the mean of its two sides."]}, "run_times": {"this_property": ["The learned potential PET-OMat, first guess at the structure, which DFT may not use (12 atoms): 10 s on 4 vCPUs (AMD EPYC).", "The learned potential PET-OMat, screening and relaxations of candidate slabs, 3 runs (at most 112 atoms): from 52 s (1 face) to 3.7 min (13 faces) on 16 vCPUs (AMD EPYC), summing to 5.8 min.", "r²SCAN relaxation in a fixed cell, 5 runs (cell with vacuum): from 59 s (24 atoms, 36 k-points, 6 steps) to 2.7 min (48 atoms, 18 k-points, 7 steps) on 16 vCPUs, summing to 7.9 min.", "r²SCAN single point, 10 runs: from 18 s (12 atoms, 1,053 k-points) to 2.7 min (48 atoms, 55 k-points, cell with vacuum) on 16 vCPUs, summing to 12 min.", "Together these used 7.0 vCPU-hours.", "These runs were for 5 cuts of its faces together."]}}